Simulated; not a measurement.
{"series": "Ni in place of Al at the interfaces of NiAl (CsCl type)", "what_changes": "the other material or the faces that meet", "about": "These values are gathered from the members' own records, and the series may have further members that aren't given here. A pair of members is compared in the methods that have both. The methods disagree on it if two put it in opposite orders, each by more than any stated margin, and it's otherwise too close to tell if one is within that margin. Signs are counted likewise. A percentage is null where the mean size is within the margin. Agreement between methods doesn't show that they're right.", "quantities": [{"quantity": "segregation energy, in eV: the guest's lowest form at the interface less its lowest in the bulk, so negative where it's bound", "methods_and_checks": [{"for": ["coincidence interface of NiAl(110) with two sheets of graphene"], "about": "r²SCAN+rVV10 relaxations, from a learned potential's search, with the other methods as single points on those structures, scaled to their own lattices. They're at 0 K, with one guest in a small periodic cell. A guest is kept to its named sort of site, in the bulk too, though it may prefer another. In our tests on 6 cases at interfaces, twice the area moved the lowest segregation energy by 0.04 eV on average (8% of the mean size, and at most 0.11 eV), and the change in the work of separation by 0.07 eV on average (8% of the mean size, and at most 0.18 eV). Harder searches on other potentials found a form over 0.05 eV lower, in the bulk or at the interface, in none of 20 random cases, and on the faces in 4 of 20. None of those tests had a compound wire or SiO2. Too few measurements could be compared to pass or fail our segregation energies at interfaces. Against the only one, a loosely measured enthalpy at Al's interface with Al₂O₃, r²SCAN bound the guest too weakly, by 57% of the measured size."}, {"for": ["coincidence interface of NiAl(110) with Si-terminated 3C-SiC(111)", "coincidence interface of NiAl(110) with Ru(0001)", "coincidence interface of NiAl(110) with bcc Ta(110)", "metastable form of the coincidence interface of NiAl(110) with N-terminated wurtzite AlN(000-1)", "coincidence interface of NiAl(110) with N-terminated wurtzite AlN(000-1)", "coincidence interface of NiAl(110) with Ta-terminated WC-type TaN(0001)", "coincidence interface of NiAl(110) with O-terminated α-quartz SiO2(0001)"], "about": "r²SCAN relaxations, from a learned potential's search, with the other methods as single points on those structures, scaled to their own lattices. They're at 0 K, with one guest in a small periodic cell. A guest is kept to its named sort of site, in the bulk too, though it may prefer another. In our tests on 6 cases at interfaces, twice the area moved the lowest segregation energy by 0.04 eV on average (8% of the mean size, and at most 0.11 eV), and the change in the work of separation by 0.07 eV on average (8% of the mean size, and at most 0.18 eV). Harder searches on other potentials found a form over 0.05 eV lower, in the bulk or at the interface, in none of 20 random cases, and on the faces in 4 of 20. None of those tests had a compound wire or SiO2. Too few measurements could be compared to pass or fail our segregation energies at interfaces. Against the only one, a loosely measured enthalpy at Al's interface with Al₂O₃, r²SCAN bound the guest too weakly, by 57% of the measured size."}], "members": [{"member": "coincidence interface of NiAl(110) with two sheets of graphene", "r²SCAN+rVV10": 0.06, "rev-vdW-DF2": 0.08, "RPBE+D4": 0.11}, {"member": "coincidence interface of NiAl(110) with Si-terminated 3C-SiC(111)", "r²SCAN": -0.39, "PBEsol": -0.36, "RPBE": -0.33}, {"member": "coincidence interface of NiAl(110) with Ru(0001)", "r²SCAN": -0.2, "PBEsol": -0.21, "RPBE": -0.18}, {"member": "coincidence interface of NiAl(110) with bcc Ta(110)", "r²SCAN": -0.33, "PBEsol": -0.32, "RPBE": -0.28}, {"member": "metastable form of the coincidence interface of NiAl(110) with N-terminated wurtzite AlN(000-1)", "note": "The clean interface is only metastable. The clean interface already has Ni near a site of the crystal's Al (0.9 Å from the plane). Sites here are named by their atoms in the clean cell. So a guest or vacancy in such an atom's place is really on the other sublattice, and its binding includes that antisite's removal, while the other element in its place restores the crystal's order.", "r²SCAN": -0.55, "PBEsol": -0.51, "RPBE": -0.49}, {"member": "coincidence interface of NiAl(110) with N-terminated wurtzite AlN(000-1)", "note": "The clean interface already has Ni on a site of the crystal's Al (2.8 Å from the plane). Sites here are named by their atoms in the clean cell. So a guest or vacancy in such an atom's place is really on the other sublattice, and its binding includes that antisite's removal, while the other element in its place restores the crystal's order.", "r²SCAN": -0.46, "PBEsol": -0.41, "RPBE": -0.41}, {"member": "coincidence interface of NiAl(110) with Ta-terminated WC-type TaN(0001)", "r²SCAN": -0.89, "PBEsol": -0.86, "RPBE": -0.8}, {"member": "coincidence interface of NiAl(110) with O-terminated α-quartz SiO2(0001)", "note": "The clean interface already has Ni on sites of the crystal's Al (1.3 to 1.6 Å from the plane). Sites here are named by their atoms in the clean cell. So a guest or vacancy in such an atom's place is really on the other sublattice, and its binding includes that antisite's removal, while the other element in its place restores the crystal's order.", "r²SCAN": -0.3, "PBEsol": -0.31, "RPBE": -0.26}], "agreement": {"margin": 0.05, "all methods": {"on_each_member's_sign": {"agree": 8, "disagree": 0}, "on_each_pair's_order": {"agree": 17, "disagree": 0, "too_close_to_tell": 4}}, "PBEsol against r²SCAN": {"on_each_member's_sign": {"agree": 7, "disagree": 0}, "on_each_pair's_order": {"agree": 17, "disagree": 0, "too_close_to_tell": 4}, "mean_difference": 0.02, "mean_absolute_difference_as_percent_of_the_mean_size": 5.8, "mean_absolute_difference_in_changes_between_members_as_percent_of_their_mean_size": 11.1}, "RPBE against r²SCAN": {"on_each_member's_sign": {"agree": 7, "disagree": 0}, "on_each_pair's_order": {"agree": 19, "disagree": 0, "too_close_to_tell": 2}, "mean_difference": 0.0529, "mean_absolute_difference_as_percent_of_the_mean_size": 11.9, "mean_absolute_difference_in_changes_between_members_as_percent_of_their_mean_size": 9.6}}}, {"quantity": "change in the ideal work of separation, in eV for each guest, when the interface is parted into two free faces, with the guest on the face of the wire", "methods_and_checks": [{"for": ["coincidence interface of NiAl(110) with two sheets of graphene"], "about": "r²SCAN+rVV10 relaxations, from a learned potential's search, with the other methods as single points on those structures, scaled to their own lattices. They're at 0 K, with one guest in a small periodic cell. A guest is kept to its named sort of site, in the bulk too, though it may prefer another. In our tests on 6 cases at interfaces, twice the area moved the lowest segregation energy by 0.04 eV on average (8% of the mean size, and at most 0.11 eV), and the change in the work of separation by 0.07 eV on average (8% of the mean size, and at most 0.18 eV). Harder searches on other potentials found a form over 0.05 eV lower, in the bulk or at the interface, in none of 20 random cases, and on the faces in 4 of 20. None of those tests had a compound wire or SiO2. This sort missed its lab check, of the sign of a guest's effect on adhesion. With the guest in the lowest form that counted on either face, r²SCAN (in some cases r²SCAN+rVV10) had the right sign in 12 of 13 cases where it lowers a measured adhesion, and in 6 of 11 where it raises one (3 of 11 before we found values on oxides' faces unsound, and stopped counting them). With the guest kept on the wire's face those were 9 of 13 and 9 of 11. Most of the measurements are loose, and a bare face can be far more reactive than a real one."}, {"for": ["coincidence interface of NiAl(110) with Si-terminated 3C-SiC(111)", "coincidence interface of NiAl(110) with Ru(0001)", "coincidence interface of NiAl(110) with bcc Ta(110)", "metastable form of the coincidence interface of NiAl(110) with N-terminated wurtzite AlN(000-1)", "coincidence interface of NiAl(110) with N-terminated wurtzite AlN(000-1)", "coincidence interface of NiAl(110) with Ta-terminated WC-type TaN(0001)", "coincidence interface of NiAl(110) with O-terminated α-quartz SiO2(0001)"], "about": "r²SCAN relaxations, from a learned potential's search, with the other methods as single points on those structures, scaled to their own lattices. They're at 0 K, with one guest in a small periodic cell. A guest is kept to its named sort of site, in the bulk too, though it may prefer another. In our tests on 6 cases at interfaces, twice the area moved the lowest segregation energy by 0.04 eV on average (8% of the mean size, and at most 0.11 eV), and the change in the work of separation by 0.07 eV on average (8% of the mean size, and at most 0.18 eV). Harder searches on other potentials found a form over 0.05 eV lower, in the bulk or at the interface, in none of 20 random cases, and on the faces in 4 of 20. None of those tests had a compound wire or SiO2. This sort missed its lab check, of the sign of a guest's effect on adhesion. With the guest in the lowest form that counted on either face, r²SCAN (in some cases r²SCAN+rVV10) had the right sign in 12 of 13 cases where it lowers a measured adhesion, and in 6 of 11 where it raises one (3 of 11 before we found values on oxides' faces unsound, and stopped counting them). With the guest kept on the wire's face those were 9 of 13 and 9 of 11. Most of the measurements are loose, and a bare face can be far more reactive than a real one."}], "members": [{"member": "coincidence interface of NiAl(110) with two sheets of graphene", "r²SCAN+rVV10": 0.0, "rev-vdW-DF2": 0.0, "RPBE+D4": -0.03}, {"member": "coincidence interface of NiAl(110) with Si-terminated 3C-SiC(111)", "note": "In r²SCAN, PBEsol and RPBE, on the faces, the cell without the guest is magnetic, and the guest can change its moments. ", "r²SCAN": 0.37, "PBEsol": 0.35, "RPBE": 0.33}, {"member": "coincidence interface of NiAl(110) with Ru(0001)", "note": "The clean NiAl parts more easily within itself, so this isn't where the joint would break, and its own atoms may also gain by staying on the other face.", "r²SCAN": 0.2, "PBEsol": 0.23, "RPBE": 0.21}, {"member": "coincidence interface of NiAl(110) with bcc Ta(110)", "note": "The clean NiAl parts more easily within itself, so this isn't where the joint would break, and its own atoms may also gain by staying on the other face.", "r²SCAN": 0.35, "PBEsol": 0.36, "RPBE": 0.33}, {"member": "metastable form of the coincidence interface of NiAl(110) with N-terminated wurtzite AlN(000-1)", "note": "The clean interface is only metastable. In r²SCAN, PBEsol and RPBE, on the faces, the cell without the guest is magnetic, and the guest can change its moments. The clean NiAl parts more easily within itself, so this isn't where the joint would break, and its own atoms may also gain by staying on the other face. So its faces are metastable, and the value of a guest that disturbs them is unsure by up to about 0.6 eV. The clean interface already has Ni near a site of the crystal's Al (0.9 Å from the plane). Sites here are named by their atoms in the clean cell. So a guest or vacancy in such an atom's place is really on the other sublattice, and its binding includes that antisite's removal, while the other element in its place restores the crystal's order.", "r²SCAN": 0.23, "PBEsol": 0.19, "RPBE": 0.18}, {"member": "coincidence interface of NiAl(110) with N-terminated wurtzite AlN(000-1)", "note": "In r²SCAN, PBEsol and RPBE, on the faces, the cell without the guest is magnetic, and the guest can change its moments. The clean NiAl parts more easily within itself, so this isn't where the joint would break, and its own atoms may also gain by staying on the other face. The clean interface already has Ni on a site of the crystal's Al (2.8 Å from the plane). Sites here are named by their atoms in the clean cell. So a guest or vacancy in such an atom's place is really on the other sublattice, and its binding includes that antisite's removal, while the other element in its place restores the crystal's order.", "r²SCAN": -0.04, "PBEsol": 0.03, "RPBE": -0.21}, {"member": "coincidence interface of NiAl(110) with Ta-terminated WC-type TaN(0001)", "note": "In r²SCAN, on the faces, the cell without the guest is magnetic, which may be an artefact. The clean NiAl parts more easily within itself, so this isn't where the joint would break, and its own atoms may also gain by staying on the other face.", "r²SCAN": 0.92, "PBEsol": 0.9, "RPBE": 0.84}, {"member": "coincidence interface of NiAl(110) with O-terminated α-quartz SiO2(0001)", "note": "In r²SCAN, PBEsol and RPBE, on the faces, the cell without the guest is magnetic, and the guest can change its moments. The clean NiAl parts more easily within itself, so this isn't where the joint would break, and its own atoms may also gain by staying on the other face. So its faces are metastable, and the value of a guest that disturbs them is unsure by up to about 1.0 eV. The bare oxygen-rich face is far more reactive than a real one, and the lowest way of pairing its oxygens wasn't searched for. The clean interface already has Ni on sites of the crystal's Al (1.3 to 1.6 Å from the plane). Sites here are named by their atoms in the clean cell. So a guest or vacancy in such an atom's place is really on the other sublattice, and its binding includes that antisite's removal, while the other element in its place restores the crystal's order.", "r²SCAN": -1.02, "PBEsol": -0.83, "RPBE": -1.02}], "agreement": {"margin": 0.05, "all methods": {"on_each_member's_sign": {"agree": 6, "disagree": 0, "too_close_to_tell": 2}, "on_each_pair's_order": {"agree": 19, "disagree": 0, "too_close_to_tell": 2}}, "PBEsol against r²SCAN": {"on_each_member's_sign": {"agree": 6, "disagree": 0, "too_close_to_tell": 1}, "on_each_pair's_order": {"agree": 19, "disagree": 0, "too_close_to_tell": 2}, "mean_difference": 0.0314, "mean_absolute_difference_as_percent_of_the_mean_size": 12.1, "mean_absolute_difference_in_changes_between_members_as_percent_of_their_mean_size": 13.5}, "RPBE against r²SCAN": {"on_each_member's_sign": {"agree": 6, "disagree": 0, "too_close_to_tell": 1}, "on_each_pair's_order": {"agree": 19, "disagree": 0, "too_close_to_tell": 2}, "mean_difference": -0.05, "mean_absolute_difference_as_percent_of_the_mean_size": 11.8, "mean_absolute_difference_in_changes_between_members_as_percent_of_their_mean_size": 10.8}}}, {"quantity": "change in the ideal work of separation, in eV for each guest, when the interface is parted into two free faces, with the guest on the face of the other material", "methods_and_checks": ["r²SCAN relaxations, from a learned potential's search, with the other methods as single points on those structures, scaled to their own lattices. They're at 0 K, with one guest in a small periodic cell. A guest is kept to its named sort of site, in the bulk too, though it may prefer another. In our tests on 6 cases at interfaces, twice the area moved the lowest segregation energy by 0.04 eV on average (8% of the mean size, and at most 0.11 eV), and the change in the work of separation by 0.07 eV on average (8% of the mean size, and at most 0.18 eV). Harder searches on other potentials found a form over 0.05 eV lower, in the bulk or at the interface, in none of 20 random cases, and on the faces in 4 of 20. None of those tests had a compound wire or SiO2. This sort missed its lab check, of the sign of a guest's effect on adhesion. With the guest in the lowest form that counted on either face, r²SCAN (in some cases r²SCAN+rVV10) had the right sign in 12 of 13 cases where it lowers a measured adhesion, and in 6 of 11 where it raises one (3 of 11 before we found values on oxides' faces unsound, and stopped counting them). With the guest kept on the wire's face those were 9 of 13 and 9 of 11. Most of the measurements are loose, and a bare face can be far more reactive than a real one."], "members": [{"member": "coincidence interface of NiAl(110) with Si-terminated 3C-SiC(111)", "note": "In r²SCAN, PBEsol and RPBE, on the faces, the cell without the guest is magnetic, and the guest can change its moments. ", "r²SCAN": 2.04, "PBEsol": 2.03, "RPBE": 1.55}, {"member": "coincidence interface of NiAl(110) with bcc Ta(110)", "note": "The clean NiAl parts more easily within itself, so this isn't where the joint would break, and its own atoms may also gain by staying on the other face.", "r²SCAN": 1.54, "PBEsol": 1.71, "RPBE": 1.05}, {"member": "coincidence interface of NiAl(110) with Ta-terminated WC-type TaN(0001)", "note": "In r²SCAN, on the faces, the cell without the guest is magnetic, which may be an artefact. The clean NiAl parts more easily within itself, so this isn't where the joint would break, and its own atoms may also gain by staying on the other face.", "r²SCAN": 2.02, "PBEsol": 2.15, "RPBE": 1.46}], "agreement": {"margin": 0.05, "all methods": {"on_each_member's_sign": {"agree": 3, "disagree": 0}, "on_each_pair's_order": {"agree": 2, "disagree": 1}}, "PBEsol against r²SCAN": {"on_each_member's_sign": {"agree": 3, "disagree": 0}, "on_each_pair's_order": {"agree": 2, "disagree": 0, "too_close_to_tell": 1}, "mean_difference": 0.0967, "mean_absolute_difference_as_percent_of_the_mean_size": 5.5, "mean_absolute_difference_in_changes_between_members_as_percent_of_their_mean_size": 36.0}, "RPBE against r²SCAN": {"on_each_member's_sign": {"agree": 3, "disagree": 0}, "on_each_pair's_order": {"agree": 2, "disagree": 0, "too_close_to_tell": 1}, "mean_difference": -0.513, "mean_absolute_difference_as_percent_of_the_mean_size": 27.5, "mean_absolute_difference_in_changes_between_members_as_percent_of_their_mean_size": 14.0}}}]}